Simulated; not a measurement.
{"formula": "Zr4Co7Ga6", "space_group": "Im-3m", "property": "magnetic ground state among collinear orders", "method": {"name": "r²SCAN", "program": "dft", "known_error": "On metals of V to Ni other than oxides and halides in our tests, it told rightly whether a magnet has a net moment or is an antiferromagnet in 82 of 96, made strong magnets' net moments 14% too large on average, and gave moments to 13 of 22 that have no magnetic order. Its competing phases and elements may have used any of our builds. Put on one zero, their energies agreed within 0.13 meV per atom in nine of ten, but about one magnetic run in fifty ended in another state."}, "notes": ["The moments are spins alone, and a site's is that within a sphere whose radius is about 0.4 of its atom's shortest bond.", "A label such as Co1 counts that element's sites, in the structure's order.", "r²SCAN puts the magnetic metals Cr, Fe and Co too low in energy beside many of their compounds, so one that has been made can seem unstable, most of all where that element is among its competing phases.", "Plain r²SCAN's moments in the antiferromagnetic metals that we tested were about right where the measured ones are large, but 1 to 2 μB too high where those are about 2 μB or less. Plain r²SCAN also gives moments, small or large, to many metals that have no magnetic order."], "caution": "Some of these results are doubtful; see the notes after them.", "structure": {"cell": {"a": 7.926}, "sites": [["Zr", "8c", 0.25, 0.25, 0.25], ["Co", "2a", 0, 0, 0], ["Co", "12d", 0.25, 0, 0.5], ["Ga", "12e", 0.3128, 0, 0]], "relaxed_in": "r²SCAN", "starting_structure": "a calculated one from the Alexandria database"}, "values": {"magnetic_order": "antiferromagnetic", "kind_of_order_is_decided_in_this_method": true, "net_moment_μB_per_formula_unit": 0.0, "site_moments_μB": {"Co1": [0.95, -0.95], "Co2": [1.46, -1.46], "Ga": [0.04, -0.04, 0.0]}, "list_of_orders": [{"order": "the ground state's order (spins opposed in 1/3 of the Co2–Co2 pairs at 2.79 Å, half of the Co1–Co2 pairs at 4.41 Å and all of the Co2–Co2 pairs at 5.58 Å)", "energy_meV_per_magnetic_atom": -15.8}, {"order": "spins opposed in none of the Co2–Co2 pairs at 2.79 Å, all of the Co1–Co2 pairs at 4.41 Å and none of the Co2–Co2 pairs at 5.58 Å (1.0 to 1.4 μB on Co)", "energy_meV_per_magnetic_atom": 0}, {"order": "spins opposed in 2/3 of the Co2–Co2 pairs at 2.79 Å, half of the Co1–Co2 pairs at 4.41 Å and 1/3 of the Co2–Co2 pairs at 5.58 Å", "energy_meV_per_magnetic_atom": 41}, {"order": "spins opposed in all of the Co2–Co2 pairs at 2.79 Å, half of the Co1–Co2 pairs at 4.41 Å and all of the Co2–Co2 pairs at 5.58 Å", "energy_meV_per_magnetic_atom": 45}]}, "ground_state": {"method": "r²SCAN", "program": "dft", "energy_above_hull_meV_per_atom": 59}, "notes_on_the_results": {"notes": ["By their coarse meshes of k-points, the list's energies can be several meV off.", "Spins are opposed in 1/3 of the Co2–Co2 pairs at 2.80 Å and in none at 3.96 Å.", "This is the lowest state found from 15 collinear starts. The list's distances and energies, per Co, are from rougher runs with fewer k-points, on the structure relaxed from parallel spins. With the two compared states relaxed and with the full k-points, this state lies 25 meV per Co below the state that parallel spins led to. Some spins of a parallel start turned over by themselves, so there is no relaxed parallel state to compare with. The list leaves out further states, from +44 up.", "By our own fit to the orders' energies, the couplings compete. So a non-collinear order, which this search leaves out, may be lower.", "In its magnetic order, a distortion strains the crystal by up to 0.4% and shifts atoms by up to 0.02 Å, which is averaged out in the structure that is given."]}}